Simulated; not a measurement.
{"formula": "Mn2IrS4", "space_group": "P4_122", "property": "band gap", "method": {"name": "HSE06, without phonons or spin–orbit coupling, but for the values that name the coupling", "program": "dft", "known_error": "In our tests on 44 magnetic insulators of 3d metals, HSE06 missed the measured gap, mostly an edge of absorption, by 0.7 eV on average, and was usually too wide."}, "notes": ["Whether the gap is direct is judged in the zone of the magnetic cell, which is twice as large as the crystal's primitive cell and folds its bands.", "HSE06 can hold up moments and open a false gap in a compound that is really a metal, as many with one d electron or a mixed valence are.", "That is with the moments along c, and is only an estimate, since a magnet's band edges may be other states in the two methods.", "The remaining notes are on the crystal's structure and ground state.", "r²SCAN can choose the wrong magnetic order, or give one to a crystal that really has none."], "caution": "The crystal's structure or ground state is in some doubt; see the notes after the results.", "values": {"band_gap_eV": 0.78, "gap_type": "indirect", "least_direct_gap_eV": 0.88, "band_gap_with_spin_orbit_eV": 0.69}, "structure": {"cell": {"a": 7.18, "c": 9.991}, "sites": [["Mn", "4a", 0, 0.2452, 0], ["Mn", "4c", 0.2583, 0.2583, 0.375], ["Ir", "4b", 0.5, 0.2465, 0], ["S", "8d", 0.0168, 0.2587, 0.7582], ["S", "8d", 0.2589, 0.4725, 0.9867]], "relaxed_in": "r²SCAN", "starting_structure": "a calculated one from the Alexandria database"}, "ground_state": {"method": "r²SCAN", "program": "dft", "energy_above_hull_meV_per_atom": 55, "band_gap_eV": 0.28, "band_gap_with_spin_orbit_eV": 0.19, "magnetic_order": "antiferromagnetic", "kind_of_order_is_decided_in_this_method": false}, "notes_on_the_results": {"notes": ["The gap with spin–orbit coupling is HSE06's, less the 0.09 eV that the coupling takes from the gap in r²SCAN on this structure.", "The coupling changes the ground state's gap by at most a third, and on average narrows its direct gaps by under a third of the least one, so the bands are taken not to be inverted by it.", "The remaining notes are on the crystal's structure and ground state.", "The magnetic order is undecided, since the lowest states are too close to rank with confidence.", "In its magnetic order, a distortion shifts atoms by up to 0.09 Å, which is averaged out in the structure that is given.", "The ground state's band edges weren't searched for again with spin–orbit coupling, so its gap with that may be too wide.", "Calculated moments can open a gap as narrow as this crystal's in one that is really a metal, as r²SCAN's do in TaSe₂, though a real gap may also be wider."]}, "run_times": {"this_property": ["HSE06 single point with band energies, 4 runs (56 atoms, 4 k-points, spin-polarised): from 2.0 min (bands at 4 k-points) to 2.5 min (bands at 7 k-points) on 32 vCPUs (AMD EPYC), summing to 8.9 min.", "PBEsol+U single point, 2 runs (56 atoms, 2 k-points, spin-polarised): 11 to 13 s each on 4 vCPUs (AMD EPYC).", "PBEsol+U search for the lowest filling of the orbitals (56 atoms, 2 k-points, spin-polarised, light settings): 21 s on 4 vCPUs (AMD EPYC).", "Together these used 4.8 vCPU-hours."]}}